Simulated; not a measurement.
{"material": "amorphous Zr₂Al₂O₇", "defect": "interstitial F", "method": "These results are calculated by density functional theory, in the hybrid HSE06 unless a key names another functional. The film is modelled by 6 periodic cells, with no surface, which were chosen from 8 for a low energy and a wide gap. First the learned potential PET-MAD-S 1.6 quenched them from the melt at about 60 K/ps, with springs to keep hot anions from pairing. r²SCAN then aged each by keeping whichever of over 100 local disturbances lowered it, and r²SCAN+rVV10 relaxed it to zero stress. Plain r²SCAN then relaxed its atoms once more. Each site is a random hollow of a cell. The film only relaxes about the defect, and isn't melted or annealed with it, so an impurity that was there during growth may be bonded otherwise. The search can move the defect by a bond or more, and to another place at each charge. Our plane-wave PAW DFT code relaxed each charge at fixed volume and spin, first in r²SCAN (500 eV) from distorted starts and from the neighbouring charges' structures, and then in HSE06 (450 eV) from the best of those, at Γ. Spin–orbit coupling and zero-point motion are left out. Charged cells have Kumagai and Oba's correction, and vertical levels that of Gake et al., both in our own code, with the film's dielectric constants from perturbation theory in r²SCAN, at Γ in one to three of its cells.", "known_error": "In our tests, mostly on vacancies, H and main-group guests in oxides and nitrides, a site's thermodynamic level in HSE06 moved by 0.05 eV in VASP at the same structures (root mean square), by 0.2 in a cell four times as large, and by 0.2 with 60% more starts, which moved a mean of six sites by 0.1. Most hardly moved, and a few by 1 eV or more. Those starts moved HSE06's vertical levels by 0.4 eV, and formation energies in both HSE06 and r²SCAN by 0.2, apart from two sites in Si₃N₄. Where we compared them, HSE06's gaps of such cells lay from about 1.5 eV under measured ones (SiO₂ and AlN) to about 1 over (Nb₂O₅), so whether a level near an edge is in a real film's gap isn't settled.", "check_against_measurements": "In HSE06, eleven vertical levels in amorphous oxides were 0.9 eV from measured absorption, photoemission and detrapping energies (root mean square), which misses our bar of 0.6, though an absorption also has the attraction that these leave out. The error in a change was 1.2 eV, against 2.1 for predicting none. HSE06's thermodynamic levels in two silicate glasses failed against redox potentials in melts: under 80% of pairs were in order, and changes were worse than predicting none. A melt compensates each charge and these cells don't, and the errors follow the defect's charge, by about 1 eV for each unit.", "definitions": "A level is the Fermi level at which two relaxed charges are equal in energy, whatever barrier lies between them. A vertical level keeps the atoms of its first charge, and has no attraction between electron and hole. Each method's edges are its own highest filled and lowest empty levels of the same cell with nothing added. They can be tail states, and they and the film's own traps can lie on the miscoordinated atoms that a fast quench leaves. U is the level at which a charge gains an electron less that at which it loses one. It is given only at sites where every carrier is on or beside the defect, so its mean needn't be the difference of the mean levels. A carrier counts as spread if under about half of it lies in a sphere of 15 atoms' volume. So small a cell can't hold a shallow, hydrogen-like state. A state with no unpaired electron is spin-restricted. Each method has its own state of each charge, which is the lowest that it found, except that one with a spread carrier has to be 0.7 eV lower to count, and one with a carrier trapped elsewhere 0.5 eV. Charges that weren't tried can be lower, as the film itself can trap further carriers. A bond is any contact within 0.45 Å of the covalent radii's sum that no third atom bridges at over 80°. Formation energies have the Fermi level at the method's own valence edge, and exchange atoms with F₂ molecules. They leave out what the glass itself gained, where undoing the defect shows a gain. An atom's spin or share is that in its Voronoi cell.", "charges_tried": ["0", "−1"], "site": "3 of 6", "place_angstrom": [7.87, 0.52, 1.86], "the_host_cells_atoms_by_number_of_bonds_in_r2scan": {"Al": {"4": 6, "5": 11, "6": 3}, "O": {"2": 1, "3": 41, "4": 27, "5": 1}, "Zr": {"6": 5, "7": 9, "8": 6}}, "structure_before_relaxing_made_from_the_r2scan_host": {"lattice_angstrom": [[10.714, -0.112, -0.117], [-0.111, 10.955, 0.181], [-0.117, 0.184, 10.579]], "positions_angstrom": {"Al1": [8.22, 5.97, 4.53], "Al2": [-0.12, 9.54, 8.45], "Al3": [1.67, 11.92, 8.99], "Al4": [3.03, 5.37, 9.95], "Al5": [2.36, 6.04, 5.57], "Al6": [3.88, 1.42, 3.73], "Al7": [2.24, 8.37, 7.06], "Al8": [3.09, 9.42, 4.25], "Al9": [5.32, 5.04, 1.35], "Al10": [0.44, 10.5, 5.94], "Al11": [8.19, 6.18, 1.5], "Al12": [6.21, 10.92, 4.42], "Al13": [10.07, 7.25, 6.2], "Al14": [9.05, 4.87, 7.51], "Al15": [2.43, 8.72, 9.98], "Al16": [0.48, 9.7, 2.77], "Al17": [6.4, 0.67, 9.99], "Al18": [9.58, 0.92, 4.0], "Al19": [8.04, 8.99, 10.18], "Al20": [10.27, 1.46, 7.39], "O21": [3.46, 7.43, 6.14], "O22": [1.35, 4.75, 6.34], "O23": [5.18, 2.95, 7.46], "O24": [4.55, 4.38, 10.53], "O25": [7.58, 3.0, 1.59], "O26": [10.49, 10.19, 4.18], "O27": [0.03, 1.33, 9.42], "O28": [7.52, 8.66, 8.51], "O29": [3.18, 10.85, 3.2], "O30": [9.52, 5.05, 0.88], "O31": [9.71, 9.64, 9.77], "O32": [1.08, 7.31, 6.11], "O33": [3.54, 7.08, 9.63], "O34": [7.69, 10.77, 10.78], "O35": [8.66, 0.64, 7.5], "O36": [5.28, 4.23, 2.88], "O37": [8.04, 10.95, 4.48], "O38": [4.25, 8.09, 3.63], "O39": [9.62, 4.55, 9.16], "O40": [3.62, 9.01, 1.01], "O41": [9.45, 2.41, 0.06], "O42": [1.24, 5.3, 9.75], "O43": [9.86, 9.13, 6.68], "O44": [9.32, 5.28, 5.77], "O45": [4.66, 10.03, 5.07], "O46": [3.22, 2.28, 2.34], "O47": [9.79, 1.19, 2.27], "O48": [10.56, 1.17, 5.52], "O49": [6.85, 3.41, 5.56], "O50": [5.54, 9.14, 7.09], "O51": [0.85, 3.25, 1.36], "O52": [8.86, 7.26, 0.18], "O53": [2.43, 5.87, 3.78], "O54": [8.99, 2.66, 4.07], "O55": [9.31, 3.02, 7.04], "O56": [4.94, 0.8, 0.14], "O57": [1.74, 8.62, 3.27], "O58": [7.41, 7.53, 2.46], "O59": [2.77, 5.2, 1.28], "O60": [2.07, 10.51, 10.01], "O61": [8.18, 5.06, 3.06], "O62": [6.55, 6.13, 5.12], "O63": [6.73, 2.38, 9.48], "O64": [6.9, 5.35, 0.56], "O65": [1.14, 8.31, 8.6], "O66": [1.11, 2.54, 7.71], "O67": [3.78, 1.5, 5.49], "O68": [9.22, 7.45, 4.58], "O69": [6.28, -2.27, 10.36], "O70": [6.42, 0.61, 5.99], "O71": [7.17, 8.8, 5.33], "O72": [0.19, 4.42, 3.54], "O73": [3.35, 1.3, 7.99], "O74": [9.58, 9.36, 1.94], "O75": [1.88, 2.93, 4.71], "O76": [3.47, 9.21, 8.28], "O77": [1.38, 7.54, 0.54], "O78": [9.65, 6.64, 7.86], "O79": [4.77, 6.65, 1.66], "O80": [1.06, -0.05, 1.41], "O81": [2.39, 2.13, 10.19], "O82": [5.61, 6.62, 7.51], "O83": [6.43, 9.87, 2.97], "O84": [0.66, 10.96, 7.73], "O85": [7.36, 4.45, 8.02], "O86": [3.86, 4.81, 5.86], "O87": [3.2, 4.16, 8.53], "O88": [5.94, 11.2, 8.5], "O89": [2.13, 9.81, 5.86], "O90": [5.67, 1.46, 3.52], "Zr91": [3.04, 0.32, 0.98], "Zr92": [10.71, 3.5, 5.26], "Zr93": [9.77, 0.45, 11.0], "Zr94": [5.72, 4.83, 6.61], "Zr95": [4.5, 0.0, 6.83], "Zr96": [7.2, 2.18, 7.24], "Zr97": [2.76, 7.1, 2.16], "Zr98": [7.54, 9.91, 7.02], "Zr99": [5.23, 8.06, 8.8], "Zr100": [9.63, 3.32, 2.13], "Zr101": [2.14, 3.94, 2.8], "Zr102": [8.36, 9.04, 3.54], "Zr103": [10.45, 6.58, 9.86], "Zr104": [5.53, 8.5, 1.83], "Zr105": [5.37, 7.84, 5.46], "Zr106": [7.83, 4.01, 10.19], "Zr107": [4.36, 2.7, 9.4], "Zr108": [0.49, 3.38, 9.95], "Zr109": [6.79, 3.18, 3.46], "Zr110": [2.87, 3.12, 6.61], "F111": [7.87, 0.52, 1.86]}}, "gap_in_hse06_ev": 5.06, "gap_in_r2scan_ev": 3.94, "levels": [{"charges": "0/−1", "above_valence_edge_in_hse06_ev": 1.24, "below_conduction_edge_in_hse06_ev": 3.82, "above_valence_edge_in_r2scan_ev": 0.6, "notes_on_hse06": ["Here the spin changes on the atoms beside the F, and hardly on the F itself."]}], "vertical_levels": [{"from_charge": "0", "to_charge": "−1", "above_valence_edge_in_hse06_ev": 2.97, "below_conduction_edge_in_hse06_ev": 2.09}], "states_in_hse06": [{"charge": "0", "unpaired_electrons": 1, "carriers": "on or beside the defect", "lowest_of_the_charges_tried_at_fermi_levels": "below 1.24 eV", "formation_energy_in_hse06_ev": -0.59, "formation_energy_in_r2scan_ev": -1.01, "bonds_of_the_added_F": "Al at 1.87, Zr at 2.17, Zr at 2.74 Å", "atoms_with_most_spin": [{"atom": "O47", "spin": 0.63, "from_the_added_atom_angstrom": 2.5, "bonds": "Al at 1.81, Zr at 2.15, Zr at 2.30 Å"}, {"atom": "O54", "spin": 0.34, "from_the_added_atom_angstrom": 2.7, "bonds": "Al at 1.90, Zr at 2.18, Zr at 2.28, Zr at 2.39 Å"}], "unpaired_electrons_tried_in_either_method": [1], "starts": {"HSE06": 1, "r²SCAN": 13}, "largest_force_ev_per_angstrom": 0.028, "relaxed_positions_of_atoms_that_moved_over_0.15_angstrom": {"Al6": [3.62, 1.6, 3.85], "O22": [1.41, 4.61, 6.22], "O29": [3.03, 10.96, 3.3], "O37": [8.01, 10.91, 4.7], "O39": [9.62, 4.39, 9.18], "O41": [9.55, 2.35, 0.32], "O47": [10.75, 1.99, 3.26], "O51": [0.87, 3.5, 1.36], "O67": [3.77, 1.43, 5.63], "O72": [0.27, 4.58, 3.63], "O75": [2.22, 2.89, 4.58], "O80": [0.92, 0.11, 1.5], "O90": [5.53, 1.54, 3.6], "Zr92": [10.83, 3.32, 5.14], "Zr100": [9.69, 3.53, 2.2], "F111": [8.94, 0.61, 2.27]}}, {"charge": "−1", "unpaired_electrons": 0, "lowest_of_the_charges_tried_at_fermi_levels": "above 1.24 eV", "formation_energy_in_hse06_ev": 0.66, "formation_energy_in_r2scan_ev": -0.41, "correction_included_in_hse06_ev": 0.0, "bonds_of_the_added_F": "Al at 1.86, Zr at 2.15, Zr at 2.71 Å", "unpaired_electrons_tried_in_either_method": [0], "starts": {"HSE06": 1, "r²SCAN": 10}, "largest_force_ev_per_angstrom": 0.023, "relaxed_positions_of_atoms_that_moved_over_0.15_angstrom": {"Al6": [3.63, 1.62, 3.84], "O22": [1.38, 4.57, 6.18], "O29": [3.03, 10.97, 3.3], "O41": [9.53, 2.34, 0.24], "O46": [3.22, 2.27, 2.19], "O47": [10.93, 2.03, 3.29], "O51": [0.86, 3.48, 1.28], "O54": [8.8, 2.69, 4.05], "O67": [3.74, 1.39, 5.64], "O72": [0.23, 4.61, 3.58], "O75": [2.38, 2.96, 4.56], "O80": [0.94, 0.08, 1.45], "O90": [5.53, 1.54, 3.61], "Zr92": [10.77, 3.32, 5.05], "Zr93": [9.74, 0.34, 10.9], "F111": [9.03, 0.76, 2.21]}}]}